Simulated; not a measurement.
{"formula": "Sc6As3TeS2", "space_group": "C2/m", "property": "Bader charges", "method": {"name": "r²SCAN, with Bader's analysis of the density", "program": "our DFT code", "known_error": "In our tests on over 100 crystals, our DFT code's and VASP's mean charges of an element differed by 0.01 e in the median, and by about 0.3 e at most, in perchlorates, where our DFT code's match a calculation with all the electrons."}, "notes": ["Sites are numbered by element in the order of the structure's list, and are given only where an element's atoms differ by 0.05 e or more.", "A Bader charge is not an oxidation state: in a salt it's usually smaller, and in an alloy it also counts how the atoms share the space.", "Our own script averages the atoms' charges, and gives any maximum of the density on a bond between two like atoms of a non-metal or metalloid to those atoms.", "Electrons between the atoms, as in an electride, count as an atom's unless the density has a maximum there.", "The values leave out spin–orbit coupling."], "structure": {"cell": {"a": 16.822, "b": 3.858, "c": 7.764, "beta": 103.24}, "sites": [["Sc", "4i", 0.1682, 0, 0.0846], ["Sc", "4i", 0.1769, 0, 0.5895], ["Sc", "4i", 0.4972, 0, 0.2248], ["As", "2a", 0, 0, 0], ["As", "4i", 0.3369, 0, 0.668], ["Te", "2c", 0, 0, 0.5], ["S", "4i", 0.331, 0, 0.1639]], "relaxed_in": "r²SCAN", "starting_structure": "a calculated one from the Alexandria database"}, "values": {"mean_charges_e": {"Sc": 1.64, "As": -1.81, "Te": -1.32, "S": -1.55}, "charges_of_unlike_sites_e": {"Sc1": 1.67, "Sc2": 1.65, "Sc3": 1.61}, "mean_basin_volumes_Å3": {"Sc": 11.2, "As": 29.8, "Te": 34.0, "S": 27.2}}, "ground_state": {"method": "r²SCAN", "program": "our DFT code", "energy_above_hull_meV_per_atom": 52, "magnetic_order": "none"}, "run_times": {"this_property": ["Our DFT code, r²SCAN single point with Bader charges (12 atoms, 392 k-points): 24 s on 16 vCPUs (AMD EPYC)."]}}